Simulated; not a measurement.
{"formula": "Cu6SnWS8", "space_group": "F-43m", "property": "point defect", "of": {"defect": "Cu vacancy"}, "method": {"name": "r²SCAN supercell at one k-point, searched from several starting structures in PBEsol, corrected for its size, and set against HSE06's band edges", "program": "VASP 6.6.1, with our DFT code for the band edges and the permittivity, and pydefect 0.10.1 for the correction", "known_error": "This sort of defect wasn't checked systematically, but donors' levels deeper than 0.1 eV were 0.4 eV from measured ones on average, and anion vacancies' 0.6 eV; formation energies were 0.5 eV off for Schottky and Frenkel pairs, nearly all in halides, and a like calculation of neutral oxygen vacancies was 0.8 eV off."}, "notes": ["Charges from +1 to −1 were calculated, in a supercell of 64 atoms whose images lie 10.8 Å apart. There, at one mean-value k-point, away from Γ, VASP relaxed five defect structures with PBEsol, and then, with r²SCAN, the best at each charge that the defect held. A relaxation stops, often at its first step in the second functional, once it is predicted to gain under 4 meV more in the first or 8 meV in the second, and that gain is counted. One that runs out of steps may have up to 50 meV left. The size correction (after Kumagai and Oba) uses a static permittivity of 8.4.", "The remaining notes are on the crystal's structure and ground state.", "r²SCAN puts Cu's and Ag's filled d levels too high, so such a compound's gap is typically 0.6 to 1.1 eV too narrow, and can close."], "caution": "Some of these results are doubtful; see the notes after them.", "structure": {"cell": {"a": 10.808}, "sites": [["Cu", "24f", 0.2515, 0, 0], ["Sn", "4c", 0.25, 0.25, 0.25], ["W", "4a", 0, 0, 0], ["S", "16e", 0.3803, 0.3803, 0.3803], ["S", "16e", 0.8795, 0.8795, 0.8795]], "relaxed_in": "r²SCAN", "starting_structure": "a calculated one from the Materials Cloud three-dimensional crystals database, as copied in the data set Massive Atomic Diversity"}, "values": {"host_band_gap_eV": 1.6, "stable_charges": [0, -1], "further_charges_may_be_stable": true, "transition_levels": [{"charges": "0/-1", "above_valence_band_eV": null, "below_conduction_band_eV": null}], "formation_energy_with_fermi_level_at_valence_band_top_eV": {"0": null, "-1": 1.24}, "formation_energy_with_fermi_level_in_mid_gap_eV": 0.44, "growth_for_these_energies": {"favours_the_defect": "most", "chemical_potentials_from_elements_at_0_K_eV": {"Cu": -0.52}, "in_equilibrium_with": ["solid WS₂ from the Materials Project", "solid Cu₃SnS₄ from Alexandria", "solid CuS from the Materials Project"]}, "opposite_growth": {"chemical_potentials_from_elements_at_0_K_eV": {"Cu": 0.0}, "in_equilibrium_with": ["elemental Cu"], "adds_to_formation_energy_eV": 0.52}}, "ground_state": {"method": "r²SCAN", "program": "our DFT code", "energy_above_hull_meV_per_atom": 0, "magnetic_order": "none"}, "notes_on_the_results": {"notes": ["Aligned by the mean electrostatic potential, HSE06's valence-band top lies 0.66 eV below r²SCAN's, and its conduction-band bottom 0.14 eV above r²SCAN's, whose gap is 0.80 eV with the supercell's settings. These values leave out spin–orbit coupling, which narrows the ground state's gap by 0.03 eV. Unless it is said below, a deep level stays put while those edges move, so its depth changes by that edge's shift.", "The level (0/−1) isn't settled: at a charge of 0, no state was found that holds its hole, but with a calculated band mass of 1.6 free-electron masses that would be bound too tightly for a hydrogen-like model. It isn't known whether the defect can turn positive.", "At a charge of −1, its 4 nearest S (at first 2.31 Å away) move by under 0.05 Å on average, and its nearest W (at first 2.72 Å away) moves by under 0.05 Å on average.", "These further numbers aren't settled. With a calculated band mass of 1.6 free-electron masses, a hydrogen-like model would bind the hole at a charge of 0 by roughly 0.31 eV, though it doesn't hold for so tight an orbit.", "These numbers aren't settled, and are only for information. With the Fermi level at the valence-band top, the formation energy came out at 0.99 eV or less at a charge of 0. A bound isn't a run's energy, but that of the next charge with a weakly bound carrier added.", "With the Fermi level less than 0.36 eV below the conduction-band bottom its energy is below zero, so it would form until it had pushed the Fermi level back.", "The remaining notes are on the crystal's structure and ground state.", "Learned potentials relaxed some other structures of this formula and put them higher, and DFT didn't calculate them, so one may still be lower."]}, "run_times": {"this_property": ["Our DFT code, r²SCAN single point (16 atoms, 3×3×3 k-mesh): 11 s on 4 vCPUs (AMD EPYC).", "Our DFT code, HSE06 single point (16 atoms, 4×4×4 k-mesh): 38 s on 16 vCPUs (AMD EPYC).", "Our DFT code, r²SCAN single point with band energies (16 atoms, 4×4×4 k-mesh, bands at 4 k-points): 13 s on 4 vCPUs (AMD EPYC).", "Our DFT code, r²SCAN DFPT Γ-point phonons, permittivity and Born charges with their ground state (16 atoms, 5×5×5 k-mesh, further k-points of its own for the field's response): 98 s on 16 vCPUs (AMD EPYC).", "pydefect, finite-size charge corrections, 4 runs: 2 to 3 s each on 4 vCPUs (AMD EPYC), summing to 9 s.", "Its runs, timed or not, include those on the perfect crystal, and any on an element, but not those behind its hull of competing phases."]}}